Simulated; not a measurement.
{"formula": "Sc2Mg2Ti", "space_group": "I4/mmm", "property": "plasma frequency and Fermi velocity", "method": {"name": "r²SCAN", "program": "The DFT code and BoltzTraP2 26.3.1", "known_error": "In our tests on 28 metals, its plasma frequencies missed the measured ones by 13% in the median and were mostly too high, most of all in the magnets Fe and FeSn, at 1.7 and 2.6 times the measured."}, "notes": ["BoltzTraP2 interpolated the bands from 2895 irreducible k-points. The sums over the Fermi surface are at 300 K, without spin–orbit coupling, averaged over magnetic domains. The plasma frequency is Drude's, unscreened. All electrons are taken to have one mean free path λ, which isn't calculated. Correlations that make electrons heavier are left out.", "These are the figures of the magnetic order that is given, and can change much with that order."], "caution": "The crystal's structure or ground state is in some doubt; see the notes after the results.", "values": {"plasma_frequency_eV": 2.61, "rms_fermi_velocity_1e5_m_per_s": 3.5, "resistivity_times_mean_free_path_1e-16_ohm_m2": 29.4, "lowest_plasma_frequency_eV": 1.9, "highest_plasma_frequency_eV": 2.89, "resistivity_times_mean_free_path_along_best_axis_1e-16_ohm_m2": 25.7, "resistivity_times_mean_free_path_along_worst_axis_1e-16_ohm_m2": 41.6}, "structure": {"cell": {"a": 3.224, "c": 21.493}, "sites": [["Sc", "4e", 0, 0, 0.407], ["Mg", "4e", 0, 0, 0.2008], ["Ti", "2a", 0, 0, 0]], "relaxed_in": "r²SCAN", "starting_structure": "a calculated one from the Alexandria database"}, "ground_state": {"method": "r²SCAN", "program": "dft", "energy_above_hull_meV_per_atom": 14, "magnetic_order": "antiferromagnetic"}, "notes_on_the_results": {"notes": ["The plasma frequency is 2.89 eV in the ab plane and 1.90 along c, with a root mean square of 2.61. On their own k-mesh, these sums have 0.47 states per eV and atom at the Fermi level.", "The resistivity times λ is 25.7 × 10⁻¹⁶ Ω m² in the ab plane and 41.6 along c, with a harmonic mean of 29.4.", "The remaining notes are on the crystal's structure and ground state.", "Only some starts reach its moments, and DFT often gives such a metal moments that the real one lacks, so this one's may not be real."]}, "run_times": {"this_property": ["r²SCAN single point with band energies, 12 runs (10 atoms, 432 k-points, spin-polarised): from 17 s (bands at 70 k-points) to 73 s (bands at 965 k-points) on 16 vCPUs (AMD EPYC), summing to 7.9 min.", "BoltzTraP2, band interpolation and Boltzmann transport, 5 runs (10 atoms, 14 bands): from 3 s (70 irreducible k-points) to 66 s (2,895 irreducible k-points) on 4 vCPUs (AMD EPYC), summing to 89 s.", "Together these used 2.2 vCPU-hours."]}}